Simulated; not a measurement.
{"material": "amorphous Al₆₄Si₃₆ oxide", "family": "amorphous high-κ oxides", "design": {"base": "Al", "second": "Si", "second_percent": 36, "third": null, "third_percent": 0, "fourth": null, "fourth_percent": 0, "nitrogen": 0}, "nominal_atomic_percent": {"Al": 23.88, "O": 62.69, "Si": 13.43}, "method": "The learned potential PET-MAD-S 1.6 cooled 6 melts of about 100 atoms (starting temperature 3500 to 4000 K) at 78 to 88 K/ps, with its pressure corrected to DFT's, to 45% of their starting temperature, and then to 300 K in a few ps. r²SCAN+rVV10 then relaxed each glass's atoms and volume at 0 K. Springs kept the hot anions from pairing. So fast a quench leaves more disorder than a real glass has, and the composition may really crystallise or unmix. VASP then calculated the cells in r²SCAN+rVV10 at one k-point, without spin. A learned potential proposes how the ions follow a strain or a field, and directions in which it slides are pinned. That can leave one cell's modulus a fifth too high. The moduli are Voigt's averages, an upper bound. Neighbours are counted within 1.32 times the cation's usual distance to its three nearest anions, and their means are over the cations. The mean bond length averages each kind of bond's median. The formation energy is from the elements' crystals and molecules, with no correction. The electrons' responses are plain r²SCAN's. The spectrum is of independent electrons on a finer mesh, with the empty bands raised by HSE06's shift. Tauc's line is fitted where α is 30,000 to 200,000 per cm, and no gap is given where it ends well below the cells' lowest transitions. The index is at 633 nm, from ε∞ in a finite field, with that spectrum's dispersion.", "check_against_measurements": {"summary": "Against measurements on dense films and bulk glasses of oxides and oxynitrides, this method's mean error, and its root-mean-square error in a change, were: density 1% low and 5% (45 cases); Young's modulus 18% low and 21% (29 cases); index 1% high and 3% (34 cases); dielectric constant κ 3% low and 37% (76 cases); Tauc gap 13% low and 23% (31 cases, and 1 with no value). Over amorphous materials of all sorts, they were 1% high and 2% for 50 bond lengths, and 1% high and 13% for 53 coordination numbers. No formation energy or thermal conductivity was compared.", "properties": {"density": {"bar": "met", "least_change_taken_as_resolved": "12%"}, "Young's modulus": {"bar": "missed, with an error in a change of 21% (23% among films), against a bar of 11% and 64% for predicting no change", "least_change_taken_as_resolved": "26%"}, "refractive index": {"bar": "missed, with an error in a change of 4.1% among films, against a bar of 3.5% and 19% for predicting no change", "least_change_taken_as_resolved": "7%"}, "dielectric constant κ": {"bar": "missed, with an error in a change of 37% (45% among films), against a bar of 15% and 90% for predicting no change", "least_change_taken_as_resolved": "57%"}, "Tauc gap": {"bar": "missed, with an error in a change of 23%, against a bar of 9% and 39% for predicting no change", "least_change_taken_as_resolved": "26%"}, "mean bond length": {"bar": "missed, with an error in a change of 2.7% among films, against a bar of 2% and 22% for predicting no change", "least_change_taken_as_resolved": "4%"}, "mean coordination number": {"bar": "missed, with an error in a change of 13% (15% among films), against a bar of 10% and 69% for predicting no change", "least_change_taken_as_resolved": "17%"}}}, "density_g_per_cm3": {"mean": 2.817, "standard_error": 0.047, "cells": 6}, "youngs_modulus_gpa": {"mean": 112.165, "standard_error": 7.991, "cells": 6}, "refractive_index": {"mean": 1.609, "standard_error": 0.004, "cells": 4}, "static_dielectric_constant": {"mean": 6.74, "standard_error": 0.121, "cells": 4}, "tauc_gap_ev": {"mean": 6.114, "standard_error": 0.058, "cells": 4}, "mean_coordination": {"mean": 4.298, "standard_error": 0.041, "cells": 6}, "mean_bond_length_angstrom": {"mean": 1.741, "standard_error": 0.005, "cells": 6}, "formation_energy_ev_per_atom": {"mean": -3.09, "standard_error": 0.007, "cells": 6}, "neighbours": {"Al": {"O": {"number": 4.451, "median_distance_angstrom": 1.802}}, "O": {"Al": {"number": 1.696, "median_distance_angstrom": 1.802}, "Si": {"number": 0.862, "median_distance_angstrom": 1.619}}, "Si": {"O": {"number": 4.025, "median_distance_angstrom": 1.619}}}, "spectrum": {"note": "Near and below the gap it includes the defect states that so fast a quench leaves.", "photon_energy_ev": [5.1, 5.6, 6.1, 6.6, 7.1, 7.6, 8.1, 8.6, 9.1], "epsilon_2": [0.0, 0.002, 0.015, 0.064, 0.159, 0.296, 0.479, 0.653, 0.85]}, "notes_on_the_results": {"remarks": ["HSE06's highest filled and lowest empty levels at Γ, which may be a defect's, lie 5.67, 5.56, 5.79, 5.80 eV apart in the cells. It puts the six levels on each side of the gap 1.15 eV further apart, on average, than r²SCAN does.", "Tauc's line is fitted to the cells' mean r²SCAN spectrum of independent electrons, raised by that much, where α is 30,000 to 200,000 cm⁻¹. α first reaches 10,000 cm⁻¹ at 6.55 eV and 100,000 cm⁻¹ at 8.05 eV.", "The cells' own indices are 1.610, 1.600, 1.618, 1.607, and those cells' mean density is 2.864 g/cm³."]}, "run_times": ["melt and quench on the learned potential PET-MAD-S 1.6 (with VASP's single points, to correct its pressure), 6 runs (99 to 102 atoms): 2,758 to 7,194 s each on 4 vCPUs (AMD EPYC, Intel Xeon).", "r²SCAN+rVV10 relaxation in VASP, 6 runs (99 to 102 atoms): 201 to 359 s each on 16 vCPUs (AMD EPYC, Intel Xeon).", "r²SCAN response to a field in VASP, 4 runs (99 to 102 atoms): 758 to 1,826 s each on 16 vCPUs (AMD EPYC).", "r²SCAN+rVV10 force constants in VASP, 4 runs (99 to 102 atoms): 426 to 543 s each on 16 vCPUs (AMD EPYC).", "r²SCAN+rVV10 elastic constants in VASP, 6 runs (99 to 102 atoms): 780 to 1,011 s each on 16 vCPUs (AMD EPYC).", "HSE06 levels in VASP, 4 runs (99 to 102 atoms): 121 to 138 s each on 16 vCPUs (AMD EPYC).", "r²SCAN optical spectrum in VASP, 4 runs (99 to 102 atoms): 314 to 677 s each on 16 vCPUs (AMD EPYC, Intel Xeon)."]}